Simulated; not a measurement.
{"formula": "NiGaIO6", "space_group": "P-31c", "property": "magnetic ordering temperature, exchange couplings and magnons", "method": {"name": "r²SCAN fit to collinear orders' energies, with a classical Monte Carlo", "program": "The DFT code and UppASD 6.0.2", "known_error": "On insulators in our tests, it came within a quarter of the measured ordering temperature for 8 of 17, and was mostly too high."}, "notes": ["The couplings are from the energies of collinear orders, with the relaxed crystal held. 11 runs were made, in cells of up to 36 atoms. The k-meshes have 24 to 75 points.", "The magnons are from linear spin-wave theory without anisotropy.", "The Curie–Weiss temperature is much rougher than an ordering temperature, and can have the wrong sign where couplings compete.", "A coupling's neighbours are the number of such pairs that an atom of its first site has, on average.", "With the same couplings, quantum spins S would have mean-field and Curie–Weiss temperatures (S + 1)/S times as large as these classical ones.", "For Cr, Mn, Fe and Ni, r²SCAN's couplings are about 1.2 to 2.2 times too strong (judging by Alaei et al., arXiv:2504.15764). Classical spins order too low, which partly hides that in the temperature.", "The values leave out spin–orbit coupling.", "The remaining notes are on the crystal's structure and ground state.", "r²SCAN can choose the wrong magnetic order, or give one to a crystal that really has none."], "caution": "The crystal's structure or ground state is in some doubt; see the notes after the results.", "values": {"neel_temperature_K": 36, "mean_field_temperature_K": 46, "curie_weiss_temperature_K": -40, "model_keeps_the_order": true, "magnon_bandwidth_meV": 12, "fastest_magnon_speed_km_per_s": 7.5, "mean_spins_with_what_they_induce_μB": {"Ni": 2.0}, "chief_couplings": [{"pair": "Ni–Ni", "distance_Å": 4.41, "neighbours": 2, "spins": "opposed", "J_meV": 0.2}, {"pair": "Ni–Ni", "distance_Å": 5.0, "neighbours": 6, "spins": "parallel", "J_meV": 0.14}, {"pair": "Ni–Ni", "distance_Å": 6.67, "neighbours": 6, "spins": "opposed", "J_meV": -1.92}]}, "structure": {"cell": {"a": 5.005, "c": 8.828}, "sites": [["Ni", "2b", 0, 0, 0], ["Ga", "2c", "1/3", "2/3", 0.25], ["I", "2d", "2/3", "1/3", 0.25], ["O", "12i", 0.0128, 0.3588, 0.6319]], "relaxed_in": "r²SCAN", "starting_structure": "a calculated one from the Alexandria database"}, "ground_state": {"method": "r²SCAN", "program": "dft", "energy_above_hull_meV_per_atom": 30, "magnetic_order": "antiferromagnetic"}, "notes_on_the_results": {"notes": ["They are fitted to E = −Σ J e·e over pairs of unit vectors, so a positive J favours parallel spins. There are 4 couplings, out to 8.8 Å, which take in those of longer bonds. Of the couplings, 1 is too small to tell from none, and taken as none. The fit has no separate term for 2 bonds within that reach, the shortest at 6.67 Å, so their couplings are either missing or taken in by others. The fit misses the energies by 0.04 meV per spin, where those energies span 11 meV per spin.", "All of one atom's couplings add up to: Ni +12.0 meV. In such a sum each counts as positive where it favours this order. In the model, parallel spins lie 11 meV per spin above this order, with the structure held.", "In the model this order is stable against every small turn, so no spiral, canting or other order lies lower.", "The remaining notes are on the crystal's structure and ground state.", "Without a U, the gap in r²SCAN of a compound with moments on an open d shell can be several times too narrow."]}, "run_times": {"this_property": ["r²SCAN single point, 2 runs (18 atoms, 75 k-points, spin-polarised): 17 to 18 s each on 4 vCPUs (Intel Xeon).", "r²SCAN single point, 9 runs (36 atoms, spin-polarised): from 10 s (48 k-points) to 32 s (24 k-points) on 16 vCPUs, summing to 2.6 min.", "UppASD, classical Heisenberg Monte Carlo temperature scan with the model's ground state and spin waves (2 spins and 14 couplings per cell, supercells of some thousands of spins): 14 s on 16 vCPUs (Intel Xeon).", "Together these used 48 vCPU-minutes."]}}